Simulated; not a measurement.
{"formula": "Sr2AgIn6", "space_group": "C2/m", "property": "relaxed structure and formation energy", "method": {"name": "r²SCAN", "program": "dft", "known_error": "On alloys and other crystals with few anions or none in our tests, it missed measured formation enthalpies by 0.05 eV per atom and volumes by 1.5% on average. Its competing phases and elements may have used any of our builds. Put on one zero, their energies agreed within 0.13 meV per atom in nine of ten, but about one magnetic run in fifty ended in another state."}, "notes": ["A learned potential took the relaxation's first steps, and DFT finished it. No distortion of lower symmetry was looked for, except any that an order of spins or orbitals brings, so the crystal may be unstable against one.", "The hull is built from a list of measured and predicted phases of these elements, in the same method. Most of those were relaxed by a learned potential and then loosely by DFT, which in a few left the potential's cell as it was.", "In our tests the cohesive energies of 22 transition metals missed by 0.4 eV per atom on average, and a compound carries its elements' errors in proportion.", "The states at the Fermi level are averaged over about 0.1 eV.", "A label such as In1 counts that element's sites, in the structure's order.", "The formation energy is relative to fcc Sr (ferromagnetic in r²SCAN, unlike the real metal; the moments lower that metal by about 8 meV per Sr atom), fcc Ag and tetragonal In."], "caution": "Some of these results are doubtful; see the notes after them.", "structure": {"cell": {"a": 11.487, "b": 6.594, "c": 6.812, "beta": 106.58}, "sites": [["Sr", "4i", 0.3527, 0, 0.1498], ["Ag", "2a", 0, 0, 0], ["In", "4i", 0.1185, 0, 0.6858], ["In", "8j", 0.1331, 0.2694, 0.3265]], "relaxed_in": "r²SCAN", "before_relaxation": {"source": "a calculated one from the Alexandria database", "space_group": "C2/m", "cell": {"a": 11.802, "b": 6.783, "c": 6.633, "beta": 106.59}, "sites": [["Sr", "4i", 0.3538, 0, 0.1631], ["Ag", "2a", 0, 0, 0], ["In", "4i", 0.1229, 0, 0.6843], ["In", "8j", 0.1319, 0.2724, 0.3215]]}}, "values": {"formation_energy_eV_per_atom": -0.383, "energy_above_hull_meV_per_atom": 65, "cohesive_energy_eV_per_atom": 2.7, "band_gap_eV": 0.0, "states_at_fermi_level_per_eV_per_atom": 0.34, "unenhanced_sommerfeld_coefficient_mJ_per_K2_per_mol_of_atoms": 0.79, "density_g_per_cm3": 6.53, "volume_Å3_per_atom": 27.47, "magnetic_order": "none", "dimensions_of_bonding": 3, "is_polar": false, "nearest_neighbours_Å": {"Ag–In": 2.85, "Sr–In": 3.45}, "neighbours": {"Sr": "11 In at 3.45 to 3.84 Å and 3 Ag (1 at 3.89 and 2 at 3.97 Å)", "Ag": "6 In (2 at 2.85 and 4 at 2.92 Å) and 6 Sr (2 at 3.89 and 4 at 3.97 Å)", "In1": "1 Ag at 2.85 Å, 7 In at 3.07 to 3.37 Å and 3 Sr (2 at 3.47 and 1 at 3.52 Å)", "In2": "1 Ag at 2.92 Å, 6 In at 3.04 to 3.55 Å and 4 Sr at 3.45 to 3.84 Å"}, "lowest_mixture_of_other_formulas": [{"formula": "SrAgIn3", "space_group": "I4mm", "share_of_atoms": 0.556, "formation_energy_eV_per_atom": -0.415, "structure_is_by_analogy": true}, {"formula": "SrIn4", "space_group": "I4/mmm", "share_of_atoms": 0.278, "formation_energy_eV_per_atom": -0.407, "structure_is_from": "the Materials Project"}, {"formula": "SrIn2", "space_group": "P6_3/mmc", "share_of_atoms": 0.167, "formation_energy_eV_per_atom": -0.621, "structure_is_from": "the Materials Project"}], "energy_above_that_mixture_meV_per_atom": 65}, "notes_on_the_results": {"notes": ["Another structure of this formula, one from Alexandria in space group P-3m1, lies 21 meV per atom below the crystal. That structure has a formation energy of −0.404 eV per atom and 27.2 Å³ per atom, and is listed with 9 atoms in its primitive cell. On its own mesh of k-points, that structure's gap is zero in r²SCAN.", "No moments survive from a start with parallel spins."]}, "run_times": {"relaxation_and_ground_state": ["The learned potential PET-MAD, first guess at the structure, which DFT may not use (9 atoms): 11 s on 4 vCPUs (Intel Xeon).", "r²SCAN single point, 2 runs (9 atoms): 14 s (135 k-points, light settings) and 21 s (48 k-points, spin-polarised) on 4 vCPUs (Intel Xeon).", "r²SCAN single point, 2 runs (9 atoms): 8 s (135 k-points, spin-polarised, light settings) and 17 s (384 k-points) on 16 vCPUs (Intel Xeon).", "r²SCAN relaxation, 2 runs (9 atoms): 14 s (384 k-points, 4 steps) and 15 s (180 k-points, 5 steps) on 16 vCPUs (Intel Xeon).", "r²SCAN single point with band energies (9 atoms, 180 k-points, bands at 227 k-points): 15 s on 16 vCPUs (Intel Xeon).", "Together these used 21 vCPU-minutes."]}}